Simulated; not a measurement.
{"property": "core-level binding energies and their shifts (XPS)", "surface": "dried amorphous SiO₂, with strained, exposed Si and 1.4 free OH per nm²", "species": "iPrOH (isopropanol), after a reaction on the surface. It is split into C3H7O (bonded to the surface's Si) and H (bonded to the surface's O). Within the adsorbate 1 O–H bond opened. Within the slab 1 Si–O bond opened.", "structure_from": "r²SCAN+rVV10 in our DFT code relaxed it, after a search with a learned potential. That search was for the whole adsorbate and met this product on the way, so other products may lie lower, and the barrier to it wasn't calculated.", "series": ["Core levels of the products of the adsorption of water and the alcohols, ROH, on dried amorphous SiO₂, with strained, exposed Si and 1.4 free OH per nm², changing the group R", "Core levels of the products of the adsorption of iPrOH on amorphous SiO₂, changing how the surface is ended"], "slab": "The slab was cut from a glass that the learned potential PET-MAD-S 1.6 quenched from the melt, and that r²SCAN+rVV10 relaxed to zero stress. Its lower part is held, and the cut bonds there are capped with H or OH. That potential chose which silanols to condense, and annealed the top, and r²SCAN+rVV10 then chose among several forms. Here its cell has 59 O, 29 Si, 16 H and 3 C in all, on 1.45 nm², which makes 0.69 of the added species per nm². This is one patch of 1.5 nm² of one glass, whose sites differ from each other and from other patches'. It has strained small rings, and hollows about 5 Å deep. Its two silanols are a vicinal pair, with no hydrogen bond. One top Si is strongly flattened, and may be unusually reactive. The clean face is metastable, as a rearranged form of a slab of 95 atoms lies about 2.4 eV lower in r²SCAN+rVV10.", "definition": "A binding energy is the energy that takes one electron out of that atom's core shell, with the other electrons relaxed and the nuclei held, as in the main line of an X-ray photoelectron spectrum (XPS). It counts from the clean face's vacuum level, with the substrate's own lines held where they are on the clean face, as spectra are aligned in practice. A measured spectrum counts from the sample's Fermi level, and so lies several eV lower, so it's the distances between the lines here, the substrate's included, that compare with one. A shift is this line less the other, so that a positive one is a higher binding energy. Its initial-state part is the change in the depth of the shell's Kohn–Sham level without a hole, and its final-state part is the rest, which is negative where the hole is better screened. Satellites, multiplets and vibrations are left out.", "method": "Plane-wave PAW DFT in VASP 6.6.1, in r²SCAN, HSE06 and PBEsol, all on that one structure, with a cutoff of 450 eV, real-space projectors, Gaussian smearing of 0.05 eV, the Γ point, and the Coulomb kernel cut off across the vacuum. The PAW files are O, Si_GW, H and C. Each energy is the difference of two self-consistent total energies, with and without the hole (ΔSCF). The hole is spherical and has no spin, and the rest of the core is frozen. The runs have no spin. The electron leaves the slab. Our own classical correction turns the thin slab, with a hole in every cell, into a thick solid with one hole. It treats the hole as a charge in a layered dielectric (after Komsa and Pasquarello, Phys. Rev. Lett. 110, 095505, 2013), whose permittivity is the slab's own answer to a field in r²SCAN. With a hole the bands' fillings are held, with few or no empty bands, so VASP's warnings of too few bands and of their order are expected. The energy is minimised until a step gains under 3 meV, or for at most 16 steps (twice, if those still gain over 30), in PBEsol from the ground state's orbitals, and then in each other functional from the last one's. That aims at the state which grows out of the ground state, though where the hole pulls an empty level down, electrons can drift into it. Charges are Bader's, from critic2, and count the hole's own. They're only a rough guide to a shift, since a hole makes its atom's basin swell, and the border between two atoms of one element moves easily. So a species' gain of Bader electrons overstates what the hole draws from the slab, most of all where its atom is bonded to the surface. A bond here is a distance within about 0.4 Å of the sum of two covalent radii.", "scale": "The calculation gives only differences, so each functional is made to match one measured line of each element, which no shift depends on: O 1s at 539.9 eV in H2O gas (as given by Ozaki et al., 2016); C 1s at 290.84 eV in CH4 gas (as given by Wang and Chong, 2025); Si 2p3/2 at 107.1 eV in SiH4 gas (our estimate from the 107.3 eV that Ozaki et al., 2016 give for Si 2p, which we take for the doublet's centre).", "known_errors": "Our lab check was on OH, water and small molecules on oxides, half of them on TiO₂. r²SCAN missed 14 measured shifts between two lines of one element in one sample by 0.30 eV on average, or 11% of their mean size (HSE06 by 0.31 eV and PBEsol by 0.29 eV), and by 1.1 at most, and had the right sign in 14 of the 14 of 0.2 eV or more. It missed 4 distances between lines of unlike elements by 0.34 eV on average, or 0.16% (HSE06 by 0.26 eV and PBEsol by 0.53 eV), and by 0.5 at most. That met our own marks. It had no case like this one, with such a species on this sort of substrate, so these values' errors may be larger. On the molecules by which we chose the PAW files, r²SCAN's shifts differed on average from those of all-electron PySCF, whose whole core relaxes, by 0.03 eV for O (2%; 8 molecules; 0.05 eV in the final-state part alone), 0.05 eV for C (1%; 10 molecules; 0.03 eV in the final-state part alone) and 0.18 eV for Si (7%; 6 molecules; 0.11 eV in the final-state part alone). In tests on a few insulators and semiconductors, a line moved by 0.03 eV on average and 0.16 at most with the holes twice as far apart, at the same coverage (21 holes, in PBEsol); by 0.03 eV on average and 0.10 at most with a thicker slab (9 holes, in PBEsol); by 0.01 eV on average and 0.08 at most with a finer k-mesh (15 holes, in PBEsol); by 0.03 eV on average and 0.13 at most with a cutoff of 600 eV and exact projectors (9 holes, in r²SCAN). Between our thin slabs of one compound, the distance of the substrate's own lines from each other varies by up to about 0.4 eV (0.7 in SrTiO₃). No shift of a surface species from a free molecule was checked against measurements, and such a one also has the error of the face's vacuum level. The lines are for this coverage, and include the field of the species in the other cells. In three PBEsol tests outside metals, a quarter of the coverage moved a line by 0.14 to 0.37 eV, or 14 to 27% of the species' change to the vacuum level. A line also depends on its structure: bonds 0.02 Å shorter moved one molecule's Hf 4f by 0.22 eV.", "substrate": {"about": "Its own lines are of a hole on one atom near the clean slab's middle, which is only 5 Å under its outermost atoms, moved by their initial-state shifts to the mean of that element's atoms there.", "binding_energy_eV": {"Si 2p3/2": {"r²SCAN": 108.81, "HSE06": 108.85, "PBEsol": 108.57}, "O 1s": {"r²SCAN": 538.17, "HSE06": 538.16, "PBEsol": 538.18}}, "standard_deviation_of_those_atoms'_levels_in_r²SCAN_eV": {"Si": 0.18, "O": 0.16}, "electronic_permittivity_in_the_slab's_middle_in_r²SCAN": 2.3, "change_of_the_vacuum_level_from_the_clean_face's_in_r²SCAN_eV": -0.58}, "lines": [{"line": "O 1s", "atom": "O1", "which_is": "O in C3H7O, bonded to C, and to Si of the surface", "atoms_like_it_with_itself": 1, "bond_lengths_ang": {"C": [1.46], "surface Si": [1.62]}, "hydrogen_bonds": ["accepted from O, 1.82 Å from the H"], "height_over_the_clean_face's_outermost_heavy_atom_ang": -0.1, "binding_energy_eV": {"r²SCAN": 538.21, "HSE06": 538.22, "PBEsol": 538.32}, "shifts": [{"from": "the substrate's own line", "eV": {"r²SCAN": 0.04, "HSE06": 0.06, "PBEsol": 0.14}, "initial-state_part_in_r²SCAN_eV": 0.21, "final-state_part_in_r²SCAN_eV": -0.17}, {"from": "free iPrOH's O bonded to H and C", "eV": {"r²SCAN": -0.29, "HSE06": -0.28, "PBEsol": -0.25}, "initial-state_part_in_r²SCAN_eV": 1.23, "final-state_part_in_r²SCAN_eV": -1.52}], "in_r²SCAN": {"bader_charge_without_and_with_the_hole_e": [-1.38, -0.78], "species'_gain_of_bader_electrons_with_the_hole": 0.18, "correction_for_the_hole's_images_already_included_eV": 2.34}}, {"line": "C 1s", "atom": "C2", "which_is": "C in C3H7O, bonded to H, O and 2 C", "atoms_like_it_with_itself": 1, "bond_lengths_ang": {"H": [1.1], "O": [1.46], "C": [1.51, 1.51]}, "height_over_the_clean_face's_outermost_heavy_atom_ang": 1.1, "binding_energy_eV": {"r²SCAN": 292.55, "HSE06": 292.63, "PBEsol": 292.56}, "shifts": [{"from": "free iPrOH's C bonded to H, O and 2 C", "eV": {"r²SCAN": 0.3, "HSE06": 0.33, "PBEsol": 0.25}, "initial-state_part_in_r²SCAN_eV": 1.15, "final-state_part_in_r²SCAN_eV": -0.85}], "in_r²SCAN": {"bader_charge_without_and_with_the_hole_e": [0.49, -0.59], "species'_gain_of_bader_electrons_with_the_hole": 0.1, "correction_for_the_hole's_images_already_included_eV": 2.45}}, {"line": "C 1s", "atom": "C3", "which_is": "C in C3H7O, bonded to 3 H and C", "atoms_like_it_with_itself": 2, "bond_lengths_ang": {"H": [1.09, 1.09, 1.09], "C": [1.51]}, "height_over_the_clean_face's_outermost_heavy_atom_ang": 1.0, "binding_energy_eV": {"r²SCAN": 290.39, "HSE06": 290.41, "PBEsol": 290.38}, "shifts": [{"from": "free iPrOH's C bonded to 3 H and C (the mean of 2 such atoms, at 290.64 eV in r²SCAN, which lie from 290.56 to 290.73)", "eV": {"r²SCAN": -0.26, "HSE06": -0.25, "PBEsol": -0.29}, "initial-state_part_in_r²SCAN_eV": 0.54, "final-state_part_in_r²SCAN_eV": -0.8}], "in_r²SCAN": {"bader_charge_without_and_with_the_hole_e": [0.05, -1.11], "species'_gain_of_bader_electrons_with_the_hole": 0.07, "range_of_the_like_atoms'_initial-state_shifts_from_this_one_eV": [0.0, 0.28], "correction_for_the_hole's_images_already_included_eV": 2.44}}, {"line": "Si 2p3/2", "atom": "Si4", "which_is": "surface Si bonded to 3 O, and to O of the species", "atoms_like_it_with_itself": 1, "bond_lengths_ang": {"O": [1.62, 1.63, 1.66], "species O": [1.62]}, "height_over_the_clean_face's_outermost_heavy_atom_ang": -1.2, "binding_energy_eV": {"r²SCAN": 108.91, "HSE06": 108.97, "PBEsol": 108.69}, "shifts": [{"from": "the substrate's own line", "eV": {"r²SCAN": 0.1, "HSE06": 0.12, "PBEsol": 0.12}, "initial-state_part_in_r²SCAN_eV": 0.1, "final-state_part_in_r²SCAN_eV": 0.0}], "in_r²SCAN": {"bader_charge_without_and_with_the_hole_e": [3.21, 3.43], "correction_for_the_hole's_images_already_included_eV": 2.23}}, {"line": "O 1s", "atom": "O5", "which_is": "surface O bonded to H and Si", "atoms_like_it_with_itself": 1, "bond_lengths_ang": {"H": [0.97], "Si": [1.61]}, "hydrogen_bonds": ["donated to O, 1.82 Å from the H"], "height_over_the_clean_face's_outermost_heavy_atom_ang": -1.9, "binding_energy_eV": {"r²SCAN": 537.83, "HSE06": 537.8, "PBEsol": 537.78}, "shifts": [{"from": "the substrate's own line", "eV": {"r²SCAN": -0.34, "HSE06": -0.36, "PBEsol": -0.39}, "initial-state_part_in_r²SCAN_eV": -0.55, "final-state_part_in_r²SCAN_eV": 0.21}], "in_r²SCAN": {"bader_charge_without_and_with_the_hole_e": [-1.5, -0.86], "correction_for_the_hole's_images_already_included_eV": 2.17}}], "agreement_of_the_functionals": {"shifts_whose_sign_they_agree_on": 4, "shifts_whose_sign_they_disagree_on": 0, "other_shifts_within_0.1_eV_of_zero_in_one_or_more": 2, "their_mean_span": "0.06 eV, or 25% of the shifts' mean size"}, "clean_face's_top_atoms'_binding_energies_in_r²SCAN_eV": ["O bonded to H and Si, 0.3 Å deep: 538.64", "Si bonded to 4 O, 1.1 Å deep: 109.34", "O bonded to 2 Si, 1.6 Å deep: 537.91"], "structure": {"about": "In Å, with z along the outward normal. The atoms with lines are numbered, and the rest of the species and the slab's nearest atoms follow.", "cell_ang": [[12.048, 0.0, 0.0], [-0.184, 12.041, 0.0], [0.0, 0.0, 24.0]], "atoms": ["O1 0.00 0.00 0.00", "C2 -0.52 -0.59 1.23", "C3 -0.61 -2.09 1.08", "Si4 -0.97 0.65 -1.13", "O5 0.79 -1.87 -1.80", "C 0.40 -0.15 2.35", "H 1.41 -0.53 2.17", "H 0.44 0.93 2.42", "H 0.05 -0.55 3.30", "H -1.52 -0.18 1.40", "H -1.24 -2.37 0.24", "H 0.39 -2.52 0.92", "H -1.02 -2.53 1.98", "H 0.82 -1.21 -1.08", "Si 1.76 -1.90 -3.07", "O -1.56 2.11 -0.71", "O 0.06 1.03 -2.34", "O -2.31 -0.31 -1.23", "O 0.86 -2.29 -4.36", "O 2.91 -3.04 -2.83", "O 2.51 -0.48 -3.33", "Si -2.93 2.80 -1.22", "O -2.15 0.85 -3.85", "O 2.19 -4.33 -0.63", "Si -3.92 -0.03 -1.52", "O -2.50 -5.11 -0.32", "Si 0.30 1.87 -3.72", "O -1.70 -1.73 -3.71", "O -4.07 1.56 -1.03", "Si -0.69 -2.70 -4.56", "Si 3.50 -3.80 -1.51", "H -3.46 -5.12 -0.33"]}, "run_times": ["the ground state of a slab in VASP, in PBEsol and then r²SCAN and then HSE06, with its answer to a field (107 atoms): 745 s on 16 vCPUs (AMD EPYC).", "a core hole of a slab in VASP, in PBEsol and then r²SCAN and then HSE06, 5 runs (107 atoms): 431 to 639 s each on 16 vCPUs (AMD EPYC)."]}